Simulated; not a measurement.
{"formula": "SiC", "space_group": "P6_3mc", "property": "a dopant's or impurity's charge states, levels and formation energy", "of": {"defect": "interstitial Zn"}, "series": ["Guests between the atoms in SiC (P6_3mc)", "Zn between the atoms in different crystals"], "results": {"r²SCAN": {"method": {"name": "r²SCAN supercell at one k-point, searched from several starting structures in PBEsol, corrected for its size, and set against HSE06's band edges, with the energies of the states that are stable or nearly so from a larger supercell of 184 atoms", "program": "VASP 6.6.1 for the supercells and the alignment of the band edges, and our DFT code for the host's permittivities, gap in HSE06 and competing phases, with our own scripts for the search, the relaxations and the size correction", "known_error": "As it's run here, against 10 measured levels of interstitials (all in Si or Ge), this method was 0.08 eV off on average, or 7% of the gap (18% at worst), where guessing mid-gap is 27% off. Any that it didn't find in the gap (2) count as at its edge. That passed our mark. The tests of the method as it's run here weren't blind: the calculation, and our rules for which values count, were refined after results on those cases had been seen, though nothing was fitted to them. Formation energies were checked only for 8 interstitial 3d metals in Si, and were 0.43 eV (16%) from measured ones on average, and mostly too low.", "formation_energies": "They are VASP's, all lowered by 0.08 eV, which is our DFT code's difference from it on single points at a charge of +2, each with its own elements. That is because VASP's PAW files here are lighter."}, "values": {"host_band_gap_in_HSE06_eV": 3.14, "stable_charges": [2, 0], "further_charges_may_be_stable": true, "transition_levels": [{"charges": "+2/0", "above_valence_band_eV": 2.6, "below_conduction_band_eV": 0.54}], "formation_energy_with_fermi_level_at_valence_band_top_eV": {"+2": 3.26, "+1": 5.91, "0": 8.46}, "formation_energy_with_fermi_level_in_mid_gap_eV": 6.39, "growth_for_these_energies": {"favours_the_defect": "most", "chemical_potentials_from_elements_at_0_K_eV": {"Zn": 0.0}, "in_equilibrium_with": ["elemental Zn"]}}, "second_code": {"method": "Our DFT code repeated the stable states in r²SCAN as single points on VASP's structures and spins, with its own PAW files and its own energies of the elements. It then searched each for a lower electronic state, with the spin free and the atoms held. The structures, the band edges, any change in a larger supercell and any hydrogen-like estimate are taken from the first calculation, so those aren't checked.", "levels_above_valence_band": {"(+2/0)": {"VASP_eV": 2.6, "dft_eV": 2.61, "difference_as_percent_of_the_gap": 0.2}}, "formation_energy_from_the_elements_in_mid_gap": {"VASP_eV": 6.47, "dft_eV": 6.39, "difference_as_percent": -1.2}, "search_by_charge": {"+2": "It found no state more than 0.05 eV lower.", "0": "It found no state more than 0.05 eV lower."}}}, "HSE06": {"method": {"name": "HSE06 supercell at one k-point, with the atoms relaxed from where r²SCAN left them after a search in PBEsol, and corrected for its size, with r²SCAN's changes of energy in a larger supercell of 184 atoms", "program": "Our DFT code, after the semilocal runs in VASP 6.6.1, with our own scripts for the search, the relaxations and the size correction", "known_error": "As it's run here, against 9 measured levels of interstitials (all in Si or Ge), this method was 0.13 eV off on average, or 12% of the gap (28% at worst), where guessing mid-gap is 26% off. Any that it didn't find in the gap (2) count as at its edge. That missed our pass mark, since it lacked over a fifth of the levels. It gave no value for 1 more. The tests of the method as it's run here weren't blind: the calculation, and our rules for which values count, were refined after results on those cases had been seen, though nothing was fitted to them."}, "values": {"host_band_gap_eV": 3.14, "stable_charges": [2, 0], "further_charges_may_be_stable": true, "transition_levels": [{"charges": "+2/0", "above_valence_band_eV": 2.57, "below_conduction_band_eV": 0.57}]}}, "DD-RSH-CAM": {"method": {"name": "DD-RSH-CAM supercell at one k-point, with the atoms relaxed from where r²SCAN left them after a search in PBEsol, and corrected for its size, with r²SCAN's changes of energy in a larger supercell of 184 atoms", "program": "Our DFT code, after the semilocal runs in VASP 6.6.1, with our own scripts for the search, the relaxations and the size correction", "known_error": "As it's run here, against 9 measured levels of interstitials (all in Si or Ge), this method was 0.23 eV off on average, or 20% of the gap (54% at worst), and mostly too high, where guessing mid-gap is 26% off. Any that it didn't find in the gap (2) count as at its edge. That missed our pass mark, since it lacked over a fifth of the levels. It gave no value for 1 more. The tests of the method as it's run here weren't blind: the calculation, and our rules for which values count, were refined after results on those cases had been seen, though nothing was fitted to them."}, "values": {"host_band_gap_eV": 3.34, "stable_charges": [2, 0], "further_charges_may_be_stable": true, "transition_levels": [{"charges": "+2/0", "above_valence_band_eV": 2.7, "below_conduction_band_eV": 0.64}]}}}, "formation_energy_from_the_elements_in_mid_gap": {"about": "The guest comes from its element at 0 K, and any atom that it replaces returns to its own, so no compound limits their chemical potentials. The Fermi level is in the middle of HSE06's gap, and each method has its own lowest charge there. The elements have r²SCAN's structures and magnetic orders in each method, but for weak moments and moves worth under 0.05 eV, and any change that r²SCAN found in a larger supercell is added in each. Unless it's noted otherwise, the r²SCAN and rev-vdW-DF2 values are VASP's, shifted by our DFT code's difference from it on single points in r²SCAN. The HSE06 value comes from the same code and supercells as its levels, with no dispersion forces. The rev-vdW-DF2 value comes from single points in VASP on r²SCAN's structures and spins, at each charge within 0.5 eV of the lowest in r²SCAN. HSE06's and rev-vdW-DF2's formation energies haven't been checked against measurements.", "r²SCAN": {"program": "VASP, shifted towards our DFT code", "charge": 2, "energy_eV": 6.39}, "HSE06": {"program": "our DFT code", "charge": 2, "energy_eV": 6.57, "by_charge_with_fermi_level_at_valence_band_top_eV": {"+2": 3.44, "0": 8.57}}, "rev-vdW-DF2": {"program": "VASP, shifted towards our DFT code", "charge": 2, "energy_eV": 6.62}, "agreement": {"on_the_sign": "they agree", "spread_eV": 0.23, "spread_as_percent_of_the_mean_size": 4}}, "explaining_quantities": {"about": "These are for the first supercell, and the charges that came out stable, except those whose energy is only an estimate. Each functional relaxes from the last one's structure, and stops once it's predicted to gain under 8 meV more (16 in r²SCAN, after its first step), so distances may be a few hundredths of an Å off its own minimum, or still the last one's. One k-point can split bonds that should be equal, by as much as 6% for a soft centre in a narrow gap, and so a splitting of that size doesn't show a real distortion. A guest's move off its site may be false too. Orbitals are Kohn–Sham ones at the supercell's one k-point, which misses the band edges, and count from that functional's own valence-band top with no correction for the cell's charge, so they aren't transition levels. The nearest atoms needn't all be bonded.", "host_static_permittivity_in_r²SCAN_principal_values": [9.8, 9.8, 10.4]}, "structure": {"host": {"relaxed_in": "r²SCAN", "relaxed_by": "our DFT code", "cell": {"a": 3.078, "c": 10.077}, "sites": [["Si", "2a", 0, 0, 0], ["Si", "2b", "1/3", "2/3", 0.2501], ["C", "2a", 0, 0, 0.1874], ["C", "2b", "1/3", "2/3", 0.4381]], "starting_structure": "a calculated one from the Alexandria database"}, "defect_in_r²SCAN": {"supercell_vectors_Å": [[0.0, 0.0, 10.077], [9.233, 5.331, 0.0], [0.0, 10.662, 0.0]], "the_16_nearest_atoms_from_the_guest_by_charge_Å": {"+2": [["C", 0.0, 1.84, 0.65], ["C", 1.59, -0.92, 0.65], ["C", 0.0, 0.0, -1.95], ["C", -1.6, -0.92, 0.65], ["Si", 1.65, 0.95, 1.36], ["Si", -0.01, -1.92, 1.36], ["Si", 1.65, -0.96, -1.37], ["Si", -1.66, 0.95, 1.36], ["Si", 0.0, 1.91, -1.37], ["Si", -1.66, -0.96, -1.37], ["C", 3.11, 1.8, 0.62], ["C", 1.57, 2.69, -1.9], ["C", 3.11, 0.01, -1.9], ["C", 0.0, -3.6, 0.62], ["C", 1.55, -2.7, -1.9], ["C", -3.12, 0.01, -1.9]], "0": [["C", -0.03, -1.83, 0.31], ["C", -0.02, 0.35, -2.05], ["Si", -0.03, 1.32, 1.62], ["C", 1.58, 1.31, 0.47], ["C", -1.62, 1.31, 0.46], ["Si", -0.03, -1.66, -1.54], ["Si", 1.57, 1.31, -1.46], ["Si", -1.61, 1.3, -1.46], ["Si", 1.53, -2.36, 1.09], ["Si", -1.58, -2.35, 1.09], ["C", -0.02, 0.41, 3.17], ["Si", 3.06, 0.37, 1.11], ["Si", -3.1, 0.37, 1.11], ["C", 3.04, -1.41, 0.47], ["C", -3.09, -1.41, 0.47], ["C", 1.57, -2.34, -2.11]]}}}, "notes": {"on all the methods": ["Charges from +2 to 0 were calculated, in a supercell of 96 atoms whose images lie 10.1 Å apart. There, at one mean-value k-point, away from Γ, VASP relaxed 56 defect structures with PBEsol, and then, with r²SCAN, the best at each charge that the defect held. A relaxation stops, often at its first step in the second functional, once it is predicted to gain under 4 meV more in the first or 8 meV in the second (16 after its first step), and that gain is counted. One that runs out of steps may have up to 50 meV left. The size correction (after Kumagai and Oba) uses a static permittivity of 9.8 to 10.4 by axis. Of the structures in PBEsol, 36 began from random places, at charges of +2, +1 and 0, and three of these came to no usable end. Where PBEsol left other forms near the best there, the lowest few were relaxed in r²SCAN too. Last, three in PBEsol began from the best structure of a nearby charge. That stage, with its finds carried to nearby charges, lowered the first supercell's own state by 0.34 eV at 0.", "No run was made at a negative charge, since the search stops where PBEsol shows no level of the defect's own for more electrons, so such a state isn't ruled out.", "Only its likeliest places and some random ones were calculated, so a lower one may have been missed.", "A guest that takes a host atom's site, and leaves that atom between the others, can count as this defect too, but the search often misses such forms. The values aren't compared with those of the two as separate defects, which may cost less.", "Only the nearest neighbours are listed, so longer bonds may be left out.", "Every value leaves out spin–orbit coupling, which in r²SCAN hardly changes the host's gap.", "The host was relaxed with its symmetry kept. On a coarser k-mesh that both codes took, VASP's gap with the supercell's PAW files differs from our DFT code's in HSE06 by +0.004 eV (+0.1%), and in DD-RSH-CAM by +0.027 eV (+0.8%).", "DD-RSH-CAM's share of exact exchange comes from the electronic permittivity in r²SCAN, and wasn't made self-consistent. Fitted to the screening in the random-phase approximation on r²SCAN's bands, its inverse range is 1.45 Å⁻¹.", "The search can still miss a lower structure. In 91 settled defects of a random sample, twelve further random starting structures at each charge that they held lowered the least energy at some Fermi level by over 0.1 eV in 11, in r²SCAN's first supercell. The median of those falls was 0.4 eV (17% of the gap), and the largest 1.9 eV. Counting unstable charges too, 27 of 424 states fell by over 0.1 eV. This record's values include no such further random structures.", "At a charge of 0, the stage with random starts replaced the search's earlier state, for a gain of under 0.5 eV. That earlier state didn't go on to any larger supercell or hybrid, where it could be the lower. ", "To scale any error here, 0.1 eV is 3.2% of this crystal's gap in HSE06. The tests and other runs of ours that the methods' notes cite mostly used earlier builds of the programs."], "on r²SCAN": ["Unless it is said below, a deep level stays put while those edges move, so its depth changes by that edge's shift.", "With r²SCAN, VASP also relaxed the states that are stable or nearly so in a larger supercell, of 184 atoms whose images lie 13.0 Å apart, and corrected them likewise. That changed their energies by −0.06 eV at +2, −0.03 eV at +1 and −0.04 eV at 0. The results include those changes, while the structures and the relaxation that follows a capture are the first cell's. Any other charge takes the change of the nearest one that was repeated. Counting from the valence-band top, the first cell alone gave (+2/0) at 2.60 eV.", "The level (+2/0) takes more than one electron at once, but there the charge +1 lies 0.05 eV higher, so near that a negative U isn't shown.", "Of that relaxation, 0.06 eV is the correction for the cell's size, mostly for the ions' polarisation beyond it. The motion and its forces are only those within the cell. An atom moves by 1.5 Å or more, even to the nearest copy of the final structure. Any error in HSE06's gap passes into these energies. So this capture's relaxation probably includes a step from one well to another, which one pair of parabolas doesn't describe, and no phonon energy, Huang–Rhys factor, barrier or width is given. That isn't among the levels above, since the state at a charge of +1 misses being stable by 0.05 eV where it comes nearest. In our tests of an earlier version of this method in GaN, emission peaks were 0.15 to 0.9 eV too low, or 4 to 26% of its gap.", "HSE06 often makes so wide a gap too narrow, by a few tenths of an eV or, in the widest, by over 2 eV, so levels may lie further from one edge or both than is given, and one just inside the true gap may be missed. The edges' error also passes into the formation energies of charged states, and of those with a shallow or localised carrier.", "The chemical potentials rest on energies at 0 K in r²SCAN, by our DFT code, of the elements, the host and any competing phases, each relaxed within its symmetry and searched for lower magnetic states in small cells. Those phases were picked from lists of known and predicted crystals by earlier calculations and learned potentials' estimates, so one may have been missed. Unmeasured cells that seem to be only the host with a little of the guest weren't counted."], "on HSE06": ["Our DFT code then relaxed the perfect cell and three of the defect's structures in HSE06, on the same lattice. The perfect cell's atoms hardly moved. The valence-band top and the gap of 3.14 eV are HSE06's by our DFT code for the crystal's own cell, whose atoms were relaxed likewise, but on a k-mesh and with its symmetry kept. That hardly changed the gap.", "At each structure's end our DFT code searched for a lower electronic state, with the net spin free. The atoms were held in that search, so it can miss a state that is lower only once they have moved. For the states that count it found none more than 0.03 eV lower.", "With r²SCAN, VASP also relaxed the states that are stable or nearly so in a larger supercell, of 184 atoms whose images lie 13.0 Å apart, and corrected them likewise. That changed their energies by −0.06 eV at +2, −0.03 eV at +1 and −0.04 eV at 0. HSE06 wasn't run in that cell, and its energies at those charges are given the same changes. Any other charge takes the change of the nearest one that was repeated.", "As the Fermi level rises through the gap, the defect's charge goes from +2 to 0. (+2/0) lies 2.57 eV above the valence-band top and 0.57 eV below the conduction-band bottom. It takes more than one electron at once, but there the charge +1 lies 0.08 eV higher, so near that a negative U isn't shown. No negative state was found to be stable in the gap.", "Counting from the valence-band top, the study from r²SCAN's energies, in the same gap, has (+2/0) at 2.60 eV.", "The defect's own relaxation in HSE06 gained 0.00 eV at +2, 0.01 eV at +1 and 0.01 eV at 0.", "The following capture's numbers are only for information, and aren't settled, since one of its two states isn't counted as stable. At a charge of 0 the defect can capture a hole from the valence-band top, which frees 2.49 eV. The atoms then rearrange, by 14.2 amu^½ Å in mass-weighted distance, and give 0.99 eV to phonons, so the emission peaks at 1.50 eV. Of that relaxation, 0.07 eV is the correction for the cell's size, mostly for the ions' polarisation beyond it. The motion and its forces are only those within the cell. An atom moves by 1.5 Å or more, even to the nearest copy of the final structure. Any error in HSE06's gap passes into these energies. So this capture's relaxation probably includes a step from one well to another, which one pair of parabolas doesn't describe, and no phonon energy, Huang–Rhys factor, barrier or width is given. This capture is at the level (+1/0), 2.49 eV above the valence-band top and 0.65 eV below the conduction-band bottom. That isn't among the levels above, since the state at a charge of +1 misses being stable by 0.08 eV where it comes nearest. In that state, with one unpaired electron, it has 3 C at 1.97 Å and 6 Si at 2.28 to 2.38 Å.", "HSE06 often makes so wide a gap too narrow, by a few tenths of an eV or, in the widest, by over 2 eV, so levels may lie further from one edge or both than is given, and one just inside the true gap may be missed."], "on DD-RSH-CAM": ["Our DFT code then relaxed the perfect cell and three of the defect's structures in DD-RSH-CAM, on the same lattice. The perfect cell's atoms hardly moved. The valence-band top and the gap of 3.34 eV are DD-RSH-CAM's by our DFT code for the crystal's own cell, whose atoms were relaxed likewise, but on a k-mesh and with its symmetry kept. That hardly changed the gap. DD-RSH-CAM's share of exact exchange falls from 100% at short range to 15% at long range, which is the inverse of the crystal's electronic permittivity, and is half way between at 0.3 Å.", "At each structure's end our DFT code searched for a lower electronic state, with the net spin free. The atoms were held in that search, so it can miss a state that is lower only once they have moved. For the states that count it found none more than 0.03 eV lower.", "With r²SCAN, VASP also relaxed the states that are stable or nearly so in a larger supercell, of 184 atoms whose images lie 13.0 Å apart, and corrected them likewise. That changed their energies by −0.06 eV at +2, −0.03 eV at +1 and −0.04 eV at 0. DD-RSH-CAM wasn't run in that cell, and its energies at those charges are given the same changes. Any other charge takes the change of the nearest one that was repeated.", "As the Fermi level rises through the gap, the defect's charge goes from +2 to 0. (+2/0) lies 2.70 eV above the valence-band top and 0.64 eV below the conduction-band bottom. It takes more than one electron at once, but there the charge +1 lies 0.02 eV higher, so near that a negative U isn't shown. No negative state was found to be stable in the gap.", "Counting from the valence-band top, the study from r²SCAN's energies, in HSE06's gap of 3.1 eV, has (+2/0) at 2.60 eV. That puts (+2/0) 0.54 eV below HSE06's conduction-band bottom.", "The defect's own relaxation in DD-RSH-CAM gained 0.00 eV at +2, 0.04 eV at +1 and 0.02 eV at 0.", "The following capture's numbers are only for information, and aren't settled, since one of its two states isn't counted as stable. At a charge of 0 the defect can capture a hole from the valence-band top, which frees 2.68 eV. The atoms then rearrange, by 14.2 amu^½ Å in mass-weighted distance, and give 1.05 eV to phonons, so the emission peaks at 1.63 eV. Of that relaxation, 0.06 eV is the correction for the cell's size, mostly for the ions' polarisation beyond it. The motion and its forces are only those within the cell. An atom moves by 1.5 Å or more, even to the nearest copy of the final structure. Any error in DD-RSH-CAM's gap passes into these energies. So this capture's relaxation probably includes a step from one well to another, which one pair of parabolas doesn't describe, and no phonon energy, Huang–Rhys factor, barrier or width is given. This capture is at the level (+1/0), 2.68 eV above the valence-band top and 0.66 eV below the conduction-band bottom. That isn't among the levels above, since the state at a charge of +1 misses being stable by 0.02 eV where it comes nearest."]}, "run_times": ["HSE06 single point, with a search for lower states, in our DFT code (96 atoms): 147 s on 8 vCPUs (AMD EPYC).", "HSE06 relaxation, with a search for lower states, in our DFT code, 2 runs (96 to 97 atoms): 65 to 340 s each on 8 vCPUs (AMD EPYC).", "HSE06 band edges of the host in our DFT code, 2 runs (8 atoms): 6 to 9 s each on 16 vCPUs (AMD EPYC).", "HSE06 relaxation of the host's own cell in our DFT code (8 atoms): 11 s on 8 vCPUs (AMD EPYC).", "HSE06 relaxation, with a search for lower states, in our DFT code, 3 runs (97 atoms): 12 to 19 s each on one H200.", "DD-RSH-CAM single point, with a search for lower states, in our DFT code (96 atoms): 237 s on 8 vCPUs (AMD EPYC).", "DD-RSH-CAM relaxation, with a search for lower states, in our DFT code, 2 runs (96 to 97 atoms): 75 to 586 s each on 8 vCPUs (AMD EPYC, Intel Xeon).", "DD-RSH-CAM band edges of the host in our DFT code, 2 runs (8 atoms): 7 to 9 s each on 16 vCPUs (AMD EPYC).", "DD-RSH-CAM relaxation of the host's own cell in our DFT code (8 atoms): 19 s on 8 vCPUs (AMD EPYC).", "DD-RSH-CAM relaxation, with a search for lower states, in our DFT code, 3 runs (97 atoms): 16 to 30 s each on one H200.", "HSE06 single point, with a search for lower states, in our DFT code (97 atoms): 16 s on one H200.", "DD-RSH-CAM single point, with a search for lower states, in our DFT code (97 atoms): 26 s on one H200.", "HSE06 single point of a reference in our DFT code (2 atoms): 23 s on 8 vCPUs (AMD EPYC).", "r²SCAN single point, with a search for lower states, in our DFT code, 3 runs (96 to 97 atoms): 25 to 45 s each on 8 vCPUs (AMD EPYC, Intel Xeon).", "r²SCAN single point of a reference in our DFT code (2 atoms): 4 s on 8 vCPUs (AMD EPYC)."]}